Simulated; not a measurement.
{"formula": "Ta3Mo2Fe", "space_group": "P4/mmm", "property": "optical response and colour of a metal", "method": {"name": "r²SCAN", "program": "dft", "known_error": "In our tests on 21 metals, its reflectance near 633 nm missed the measured one by 4 percentage points in the median, but by 19 to 28 in copper, TiN and AuAl₂, and in an earlier test by 38 in VN."}, "notes": ["The spectrum is that of independent particles, without local fields or spin–orbit coupling. The free electrons' damping isn't calculated, but taken as 0.1 eV. The transitions between bands are smeared by 0.1 eV, and their lifetimes, which would smooth peaks and dips, are left out.", "A reflectance is a flat surface's at normal incidence, and the colour is that of its mirror reflection in daylight. They and ε are means over polarisations. The film is free-standing and has that mean ε, and the sunlight is AM1.5G. The sphere is far smaller than the wavelength, and a value for a range is a mean over photon energy.", "These are the figures of the magnetic order that is given, and can change much with that order. The plasma energy and colour can be far off if the moments are false.", "The lowest plasmon is taken as the first energy at which ε₁ rises through zero with an ε₂ under 2, or under 5 if that zero is sharp. The strongest peak of energy loss can lie far higher. Over 8 eV ε₁ often grazes zero, so the plasmon can be many eV wide, and another zero could have counted. Its energy hasn't been tested against measurement.", "The remaining notes are on the crystal's structure and ground state.", "r²SCAN puts the magnetic metals Cr, Fe and Co too low in energy beside many of their compounds, so one that has been made can seem unstable, most of all where that element is among its competing phases.", "r²SCAN can give a metal moments that are too large, or that the real one lacks, and can choose the wrong order."], "values": {"unscreened_plasma_energy_of_free_electrons_eV": 4.78, "least_unscreened_plasma_energy_over_polarisations_eV": 3.43, "polarisation_of_plasmon_and_onset": "across c", "lowest_plasmon_eV": 22.67, "interband_onset_eV": null, "reflectance_percent": {"450 nm": 53, "550 nm": 57, "633 nm": 55, "650 nm": 55}, "permittivity_at_633_nm": {"ε1": 1.7, "ε2": 23}, "interband_ε2": {"0.5 eV": 112, "0.75 eV": 65, "1 eV": 57, "1.25 eV": 33, "1.5 eV": 26, "2 eV": 24, "3 eV": 19, "5 eV": 18}, "colour_CIELAB": {"L*": 79, "a*": -1, "b*": 2, "C*": 3}, "sunlight_absorbed_by_an_opaque_piece_percent": 37, "daylight_through_a_10_nm_film_percent": 19, "width_of_hyperbolic_range_eV": 0.0, "absorption_of_a_small_sphere_in_water_um2_per_um3": {"400 to 700 nm": 12, "700 to 1350 nm": 4.3}, "mean_interband_ε2_from_800_to_2500_nm": 53}, "structure": {"cell": {"a": 3.187, "c": 9.431}, "sites": [["Ta", "1a", 0, 0, 0], ["Ta", "2g", 0, 0, 0.34], ["Mo", "2h", 0.5, 0.5, 0.1726], ["Fe", "1d", 0.5, 0.5, 0.5]], "relaxed_in": "r²SCAN", "starting_structure": "a calculated one from the Alexandria database"}, "ground_state": {"method": "r²SCAN", "program": "dft", "energy_above_hull_meV_per_atom": 34, "magnetic_order": "antiferromagnetic"}, "notes_on_the_results": {"notes": ["The free electrons' plasma energy is 4.78 eV (5.3 across c and 3.4 along c). The plasmon is given for light polarised across c, where the crystal conducts best. That polarisation's ε₁ first rises through zero at 1.85 eV, but with an ε₂ of 23 that is too damped to count as a plasmon. The lowest zero that is sharp, or has little loss, is the plasmon at 22.67 eV.", "For light polarised across c, the ε₂ of the transitions between bands is already over 1 at 0.3 eV, the lowest energy that is looked at, so no onset is given. A clear window, in which it stays under 1 just above the plasmon, is looked for only where the plasmon lies under 5 eV.", "The absorption of a small sphere of it in water has no strong, clear peak between 0.5 and 5 eV, but rises to 30 μm² per μm³ by 5 eV. The sphere's plasmon needs ε₁ near −3.5 and a small ε₂.", "From 2.16 eV to 2.40 eV, ε₁ is negative for one polarisation and positive for another. But to count as hyperbolic it has to be larger in size than ε₂ in both, and no such range is 0.05 eV wide. Within that stretch it comes nearest at 2.20 eV, where ε is 0.96 + 25i across c and −0.87 + 25i along c."]}, "run_times": {"this_property": ["r²SCAN single point with independent-particle optics (12 atoms, 484 k-points, 242-point k-mesh for the optics, 204 bands, k·p interpolation between the k-points, spin-polarised): 2.2 min on 16 vCPUs (AMD EPYC)."]}}